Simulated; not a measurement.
{"fragment": "SiH(CH3)3", "formula": "SiC3H10", "covered_by": "CH3*, 8 in the cell, or 7.8 a nm²", "face": "Ir(111)", "about": "Part of a network of reactions for the thermal atomic layer deposition of Ir on itself. The slab was cut from the crystal at rev-vdW-DF2's lattice (a = 3.859 Å), and is 11.1 Å thick, with its lowest 67% of atoms held. In rev-vdW-DF2's tests of this slab with Cl, CO and an adatom, a finer k-mesh than the energies' moved an energy of adsorption by up to 0.02 eV (1.0%), a wider cell (where the site was the same) by 0.05 eV (2.3%), and more held layers by 0.06 eV (2.9%), where the percentages are of those energies' mean size.", "method": "Plane-wave PAW DFT in our DFT code. rev-vdW-DF2 made the structures and vibrations, from starts that learned potentials proposed, and r²SCAN+rVV10, optB88-vdW and RPBE are single points on those structures. optB88-vdW is close kin to rev-vdW-DF2, so their agreement shows little. RPBE has no dispersion, so it binds large fragments too weakly, to the slab and to each other. A star marks what is adsorbed. Energies are electronic, with no zero-point energy unless they say so. PET-MAD ran with D3 dispersion. The slab is Ir96, with its lowest 64 atoms held, in a cell of 1.03 nm² by 32.5 Å, with a dipole correction. Its k-mesh is 2×2 shifted for structures and 3×3 shifted for energies, which are extrapolated from a Gaussian smearing of 0.2 eV. Each energy had a search for lower electronic states. rev-vdW-DF2's also tested for a magnet, and the other methods have spin only where it found one. In a bond or a structure the slab's atoms are marked (s) and the layer's (l), and z is from the slab's highest atom under the layer alone. Atoms count as bonded within 1.22 times the sum of their covalent radii plus 0.1 Å, and hollows of different stacking aren't told apart. Wavenumbers are with the slab held still, so by the reduced mass the stretch of a bond to one of its atoms is too low, by up to about half where that atom is much the lighter. The layer is held still too, so the stretch of a heavy atom's bond to one of its light atoms can be several times too low. The layer's copies are spectators, and whatever the equation names is added to them. Every structure has that same count, which stay whole on the slab but are arranged anew, and its energy is taken against the layer alone, as its own search arranged it, which needn't be the lowest way. What is added can squeeze the spectators into the rest of a small cell, which can cost more than on a wide face at this coverage. Only a metal atom that is added, bare or in a complex, may bond to spectators, and not if one of its ligands is their like. Any other bond to one counts as another species, and so as another step. Whether such a layer would form, or last at a process's temperature, isn't tested here.", "the_layer_alone_in_rev-vdW-DF2": {"copies_by_their_bonds": {"C to 1 Ir": 8}}, "known_errors": ["Against 9 binding energies of H, O and small molecules on Ru, Rh and Ir, derived from measurements, the mean absolute error was 0.33 eV (29% of the mean size) in rev-vdW-DF2, 0.49 (43%) in r²SCAN+rVV10, 0.33 (29%) in optB88-vdW and 0.29 (25%) in RPBE. In rev-vdW-DF2, all of them were too strong. RPBE's error is mostly that of NH₃ and two alkanes, which it binds too weakly or not at all. In rev-vdW-DF2, 7 differences between them of over 0.2 eV (0.61 on average) were 25% off, and 100% had the right sign. So rev-vdW-DF2 missed our pass mark (0.2 eV and 25%, with differences under 50% off and 85% right in sign). Trends between faces are barely tested. No measured case had a halogen, a precursor or a large ligand, or was on Mo or a compound.", "That check is of clean faces. Among spectators only two values were checked, water's binding among O on Ru and CO's barrier to burning among O on Rh (with 0.44 of a layer, against the measured 0.5), and the mean absolute error was 0.18 eV (20% of the mean size) in rev-vdW-DF2, 0.33 (37%) in r²SCAN+rVV10, 0.18 (21%) in optB88-vdW and 0.27 (30%) in RPBE. These are too few for a pass.", "A lower arrangement may exist. A fragment that is no step's reactant has seldom had such a start.", "Of 161 random states and tops on covered faces, a search twice as long from another seed found one lower by over 0.1 eV for 29 (18%), by 1.12 eV at most, and only a higher one for 25. It found one for 1 of the 2 that had none.", "In 14 random cases with no spin in the narrower cells, VASP's r²SCAN+rVV10 gave the saddles' heights over their two ends within 0.008 eV of this program's on average (1.0% of their mean size), and 0.04 eV at worst."], "search": "The learned potential PET-MAD relaxed 56 starts, and then 32 changes to the lowest. The starts brought the free molecule down onto the layer or into a hole in it, or took its poses from the clean face, so a lower form may lie behind a barrier. Another learned potential relaxed the lowest again. DFT relaxed 4 of the proposed structures.", "reaction": "SiH(CH3)3(g) → SiH(CH3)3*", "its_energy_eV": {"covered": {"rev-vdW-DF2": -0.3, "r²SCAN+rVV10": -0.34, "optB88-vdW": -0.43, "RPBE": 0.17, "range": "0.60 eV, 194% of their mean size (0.13 eV without RPBE)", "signs": "differ, but only by RPBE's"}, "clean": {"rev-vdW-DF2": -0.43, "r²SCAN+rVV10": -0.56, "optB88-vdW": -0.55, "RPBE": 0.34}}, "rise_from_the_clean_face_eV": {"rev-vdW-DF2": 0.13, "r²SCAN+rVV10": 0.22, "optB88-vdW": 0.11, "RPBE": -0.17, "range": "0.39 eV, 248% of their mean size (0.11 eV without RPBE)", "signs": "differ, but only by RPBE's"}, "in_rev-vdW-DF2": {"bonded": "it lies clear of the slab", "bonded_on_the_clean_face": "no bond to the slab", "bonds_to_the_slab_Å": "none, and the nearest contact is 4.38 Å", "own_bonds_Å": {"C1–Si5": 1.88, "Si5–H6": 1.5, "Si5–C7": 1.88, "Si5–C11": 1.88}, "bader_charge_e": -0.0, "bader_charges_e": {"C1": -0.7, "Si5": 2.75, "C7": -0.7, "C11": -0.7}, "work_function_eV": {"the_layer_alone": 4.86, "with_it": 5.01}, "wavenumbers_cm-1": "11 22 34 50 55 59 134 151 159 198 202 236 598 599 608 660 693 694 824 827 847 883 885 1232 1235 1244 1398 1403 1404 1410 1414 1420 2118 2938 2941 2944 3010 3011 3012 3014 3015 3017", "to_the_nearest_spectators_Å": ["H12–H(l) 2.26", "H2–H(l) 2.32", "H2–H(l) 2.41"], "structure_Å": "C1 0.00 0.00 5.28; H2 0.29 -0.13 4.22; H3 -0.92 0.60 5.30; H4 0.79 0.59 5.77; Si5 -0.24 -1.67 6.11; H6 -0.60 -1.45 7.55; C7 1.35 -2.67 6.02; H8 1.63 -2.86 4.97; H9 1.24 -3.65 6.52; H10 2.19 -2.14 6.50; C11 -1.64 -2.61 5.27; H12 -1.38 -2.82 4.22; H13 -2.57 -2.03 5.28; H14 -1.83 -3.57 5.77; H(l) -1.76 -4.08 2.39; H(l) 0.41 1.29 2.39; H(l) 0.44 -1.71 2.40"}, "doubts": ["Some of these results are doubtful; see the notes after them."], "notes_on_the_results": {"doubts": ["On PET-MAD 38 of 112 starts of SiH(CH3)3* on the clean face broke up, so it may split as it lands. Its state is only the lowest that stayed whole."]}, "run_times": ["a search for a fragment's layers with the learned potential PET-MAD (152 atoms): 4,405 s on 16 vCPUs (AMD EPYC).", "anneals by molecular dynamics, and relaxations with a learned potential, and not DFT (128 atoms): 128 s on one shared H100.", "relaxations with a learned potential, and not DFT, 2 runs (128 to 142 atoms): 1 s each on one shared H100.", "rev-vdW-DF2 relaxation of a slab in our DFT code, 8 runs (128 to 142 atoms): 72 to 758 s each on 16 vCPUs (AMD EPYC, Intel Xeon).", "rev-vdW-DF2 single point on a slab in our DFT code, with a search for lower electronic states, 4 runs (128 to 142 atoms): 206 to 861 s each on 16 vCPUs (AMD EPYC, Intel Xeon).", "a search for a fragment's poses with the learned potential PET-MAD (110 atoms): 873 s on 16 vCPUs (AMD EPYC).", "a search for a fragment's poses among spectators with the learned potential PET-MAD (142 atoms): 606 s on 16 vCPUs (Intel Xeon).", "r²SCAN+rVV10 single point on a slab in our DFT code, with a search for lower electronic states, 2 runs (128 to 142 atoms): 544 to 873 s each on 16 vCPUs (Intel Xeon).", "optB88-vdW single point on a slab in our DFT code, with a search for lower electronic states, 2 runs (128 to 142 atoms): 217 to 283 s each on 16 vCPUs (Intel Xeon).", "RPBE single point on a slab in our DFT code, with a search for lower electronic states, 2 runs (128 to 142 atoms): 73 to 83 s each on 16 vCPUs (AMD EPYC, Intel Xeon).", "rev-vdW-DF2 force constants of an adsorbate by finite differences in our DFT code, 3 runs (142 atoms): 653 to 1,249 s each on 16 vCPUs (AMD EPYC)."]}